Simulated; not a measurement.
{"formula": "Cu5Te2Se2", "space_group": "C2/m", "property": "optical response and colour of a metal", "method": {"name": "r²SCAN", "program": "dft", "known_error": "In our tests on 21 metals, its reflectance near 633 nm missed the measured one by 4 percentage points in the median, but by 19 to 28 in copper, TiN and AuAl₂, and in an earlier test by 38 in VN."}, "notes": ["The spectrum is that of independent particles, without local fields or spin–orbit coupling. The free electrons' damping isn't calculated, but taken as 0.1 eV. The transitions between bands are smeared by 0.1 eV, and their lifetimes, which would smooth peaks and dips, are left out.", "A reflectance is a flat surface's at normal incidence, and the colour is that of its mirror reflection in daylight. They and ε are means over polarisations. The film is free-standing and has that mean ε, and the sunlight is AM1.5G. The sphere is far smaller than the wavelength, and a value for a range is a mean over photon energy. The dip is the lowest clear local minimum from 390 to 750 nm, and its place is only rough.", "r²SCAN puts the filled d bands of Cu too high, so any transitions from them begin too low, in a true metal by some tenths of an eV.", "The lowest plasmon is taken as the first energy at which ε₁ rises through zero with an ε₂ under 2, or under 5 if that zero is sharp. The strongest peak of energy loss can lie far higher."], "values": {"unscreened_plasma_energy_of_free_electrons_eV": 3.36, "least_unscreened_plasma_energy_over_polarisations_eV": 2.39, "polarisation_of_plasmon_and_onset": "in the direction in which the crystal conducts best", "lowest_plasmon_eV": 2.2, "interband_onset_eV": null, "width_of_clear_window_above_plasmon_eV": 0.0, "reflectance_percent": {"450 nm": 23, "550 nm": 18, "633 nm": 39, "650 nm": 42}, "permittivity_at_633_nm": {"ε1": -0.8, "ε2": 2.7}, "dip_in_reflectance": {"wavelength_nm": 550, "reflectance_percent": 18}, "interband_ε2": {"0.5 eV": 55, "0.75 eV": 33, "1 eV": 20, "1.25 eV": 10, "1.5 eV": 5.0, "2 eV": 2.4, "3 eV": 6.1, "5 eV": 6.6}, "plasmonic_quality_−ε1/ε2_at_633_nm": 0.3, "colour_CIELAB": {"L*": 56, "a*": 18, "b*": 1, "C*": 18}, "sunlight_absorbed_by_an_opaque_piece_percent": 49, "daylight_through_a_10_nm_film_percent": 74, "width_of_hyperbolic_range_eV": 0.09, "absorption_of_a_small_sphere_in_water_um2_per_um3": {"400 to 700 nm": 23, "700 to 1350 nm": 14}, "mean_interband_ε2_from_800_to_2500_nm": 22}, "structure": {"cell": {"a": 14.223, "b": 3.971, "c": 6.753, "beta": 106.48}, "sites": [["Cu", "2a", 0, 0, 0], ["Cu", "4i", 0.2009, 0, 0.5533], ["Cu", "4i", 0.3067, 0, 0.9654], ["Te", "4i", 0.3897, 0, 0.6709], ["Se", "4i", 0.1273, 0, 0.8385]], "relaxed_in": "r²SCAN", "starting_structure": "a calculated one from the Alexandria database"}, "ground_state": {"method": "r²SCAN", "program": "dft", "energy_above_hull_meV_per_atom": 68, "magnetic_order": "none"}, "notes_on_the_results": {"notes": ["The free electrons' plasma energy is 3.36 eV (4.1 along b, 3.4 at 13° from c and 2.4 at 29° from a). The plasmon is given for light polarised in the direction in which the crystal conducts best. With the transitions between bands, the lowest plasmon lies at 2.20 eV, where that polarisation's ε₁ rises through zero and ε₂, with the free electrons' part, is 2.6. With such a loss a zero counts only if its width is under a fifth of its energy, and this one's width is 0.35 eV.", "Up to 8 eV, the mean ε₂ of the transitions between bands has a local peak of 9.9 at 4.2 eV. For light polarised in the direction in which the crystal conducts best, the ε₂ of the transitions between bands is already over 1 at 0.3 eV, the lowest energy that is looked at, so no onset is given. It is over 1 at the plasmon, so no clear window, in which it would stay under 1, opens there.", "At 633 nm, by axis, ε is −3.4 + 3.5i along b, −2.4 + 2.6i nearly perpendicular to the ab plane and 3.3 + 1.9i at 4° from a. Depending on the polarisation, the reflectance runs from 12 to 54%, a contrast of 42 points.", "Between 0.5 and 5 eV, a small sphere of it in water absorbs with its most prominent peak at 1.93 eV, where its cross-section for each volume is 46 μm² per μm³ and ε is −2.8 + 2.7i for the polarisation that absorbs most. The sphere's plasmon needs ε₁ near −3.5 and a small ε₂.", "From 1.85 eV to 1.94 eV the crystal is hyperbolic: ε₁ is negative for one polarisation and positive for another, and in both larger in size than ε₂. The loss matters least at 1.88 eV, where ε is −3.7 + 3.0i nearly perpendicular to the ab plane and 2.4 + 2.0i at 5° from a. Its lower end is set by the positive ε₁, and just beyond it ε is 1.9 + 2.0i at 5° from a. Its upper end is set by the negative ε₁, and just beyond it ε is −3.5 + 3.6i along b."]}, "run_times": {"this_property": ["r²SCAN single point with independent-particle optics (9 atoms, 384 k-points, 134 bands, k·p interpolation between the k-points): 51 s on 16 vCPUs (AMD EPYC)."]}}